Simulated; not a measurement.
{"formula": "BaNiGe", "space_group": "P2_13", "property": "band gap", "method": {"name": "HSE06, without phonons or spin–orbit coupling", "program": "dft", "known_error": "In our tests HSE06 closed several narrow gaps, of up to 0.3 eV, and an optical one of 0.75 eV. A zero can also be false where the real crystal has a lower symmetry."}, "values": {"band_gap_eV": 0.0}, "structure": {"cell": {"a": 6.565}, "sites": [["Ba", "4a", 0.1042, 0.1042, 0.1042], ["Ni", "4a", 0.8464, 0.8464, 0.8464], ["Ge", "4a", 0.4014, 0.4014, 0.4014]], "relaxed_in": "r²SCAN", "starting_structure": "a calculated one from the Open Quantum Materials Database"}, "ground_state": {"method": "r²SCAN", "program": "dft", "energy_above_hull_meV_per_atom": 0, "band_gap_eV": 0.0, "magnetic_order": "none"}, "run_times": {"this_property": ["HSE06 single point with band energies (12 atoms, 54 k-points, bands at 3 k-points): 66 s on 16 vCPUs (Intel Xeon)."]}}